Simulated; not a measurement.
{"material": "ScSi on Ga₂AsSb(110)", "family": "semiconductors under one contact", "design": {"semiconductor": "Ga2AsSb", "face": "(110)", "contact": "ScSi"}, "name": "ScSi on Ga₂AsSb(110)", "semiconductor": "Ga2AsSb", "semiconductor_face": "(110)", "contact": "ScSi", "contact_structure": "CrB type", "contact_space_group": "Cmcm", "spin": "none, so any magnetic order is left out", "terminating_element": null, "segregated_element": null, "method": "Periodic cells of alternating semiconductor and contact, each with two interfaces and its own orientation of the contact, which takes the strain. The learned potential PET-MAD chose each cell's endings and arrangement. Our DFT code then relaxed all but the semiconductor's middle in r²SCAN (PAW, 480 eV). A barrier joins r²SCAN's Fermi level to the bulk's HSE06 band edges through the electrostatic potential in that middle, with spin–orbit coupling in the valence edge. It and the interface energy are means of the cell's two interfaces. The interface energy is against the bulk semiconductor and the strained contact, whose strain energy is the learned potential's, at the chemical potentials given, which are in the middle of any range that is left free, and against the pure element for any added atoms. That with no reservoir has each cell at the potentials that favour it least, of those that the two crystals allow with the difference between the two mixed elements held as given. A relaxation has settled once its forces are under 0.12 eV/Å and the next step promises under 0.03 eV, or once they are under 0.35 eV/Å and two steps have gained under 0.03 eV.", "check_against_measurements": {"summary": "The calculated electron barriers were compared with 84 published values, for cleanly laid metals and a few silicides on 16 semiconductors, and their difference between two semiconductors under one contact was 0.42 eV off (root mean square), or 0.38 eV without two partly finished cases. Diamond, SiC, GaN and ZnO were then set aside, as their barriers had been 0.6 to 1.2 eV off in separate checks of changing the contact, and on the other eleven it was 0.30 eV off, against 0.58 eV for predicting none, with barriers that were 0.16 eV too low on average, and nearly 0.4 eV on ZnS, ZnTe and CdTe. The difference between two contacts on one III–V crystal was worse than predicting none, and so was that between two nitrides or other such compounds on Si or Ge. On Ge, counting a later comparison, six of the seven contacts that were calculated under 0.35 eV measure 0.49 to 0.60. The ordered alloys, InAs, GaSb, AlSb, AlP, BP, BAs, BeTe, CdSe, the polar faces of CdS, compound contacts on any of these but Si and Ge, hole barriers, interface energies and the effect of changing the face are unchecked.", "properties": {"electron barrier": {"bar": "missed, with an error in a change of 0.42 eV, against a bar of 0.40 and 1.50 for predicting no change, once two partly finished cases are counted", "least_change_taken_as_resolved": "0.45 eV"}}, "failed": {"a barrier's change between two contacts on one III–V crystal": "an error in a change of 0.22 eV, against a bar of 0.40 and 0.17 for predicting no change", "a barrier's change between two nitrides or other such compounds on Si or Ge": "an error in a change of 0.36 eV, against a bar of 0.40 and 0.26 for predicting no change"}}, "notes": ["arsenic's chemical potential is against its layers as r²SCAN relaxed them, which lie much further apart than in grey arsenic", "every interface is clean and at 0 K; the search lets the outer 3 to 4 Å of each crystal mix, which for a reactive metal can take up most or all of the contact, as that may be only 11 Å thick", "the search is short and can miss the lowest arrangement, and the barriers have no image lowering or band bending", "the k-mesh is shifted to leave out the zone's centre, so states at a band's very edge aren't sampled; a negative barrier means that the Fermi level lies in the band, and its size is rough", "VASP supplied the band edges' small steps from the k-mesh to the true extrema, and the spin–orbit shift", "the two mixed elements' chemical potentials differ as the energies of formation of GaAs and GaSb do, or as nearly as the contact allows", "Ga₂AsSb is an ordered crystal, which stands for the alloy with equal parts", "a parent compound's calculated gap is 0.2 to 0.4 eV too narrow, so this crystal's is probably narrower than the real alloy's"], "caution": "Some of these results are doubtful; see the notes after them.", "electron_barrier_eV": 0.0, "hole_barrier_eV": 0.41, "hse06_band_gap_eV": 0.41, "interface_energy_J_per_m2": 0.23, "interface_energy_with_no_reservoir_J_per_m2": 1.16, "values_are": "means over the cells", "cells_without_a_result": 0, "barrier_standard_error_eV": 0.08, "barrier_standard_error_is": "from the 0.14 eV by which such a contact's cells usually scatter", "chemical_potentials_against_the_elements_eV": {"Ga": -0.2, "As": -0.63, "Sb": -0.2, "Sc": -0.89, "Si": -0.89}, "cells": [{"contact_face": "(021)", "contact_strains_percent": [4.6, -4.1], "area_angstrom2": 98.6, "formula": "As25Ga47Sb25Sc41Si32", "electron_barrier_eV": 0.05, "hole_barrier_eV": 0.36, "interface_energy_J_per_m2": 0.29, "rough_electron_barriers_at_the_semiconductors_upper_and_lower_faces_from_the_field_in_its_middle_eV": [0.11, -0.01], "k_mesh": [4, 2, 1], "largest_force_eV_per_angstrom": 0.037, "relaxation_settled": true, "thickest_mixed_layer_angstrom": 0.6, "contact_atoms": 73, "contact_atoms_over_3.6_angstrom_from_the_semiconductors": 46, "structure_from_the_learned_potential": {"lattice_angstrom": [[8.351, 0.0, 0.0], [0.0, 11.811, 0.0], [0.7, -5.923, 39.002]], "species": ["Sc", "Sc", "Sc", "Sc", "Sc", "Sc", "Sc", "Sc", "Si", "Si", "Si", "Si", "Si", "Si", "Si", "Si", "Sc", "Sc", "Sc", "Sc", "Sc", "Sc", "Sc", "Sc", "As", "Sb", "Sb", "Sb", "Sb", "Sb", "Ga", "Ga", "Ga", "Ga", "Ga", "Ga", "As", "As", "As", "As", "Ga", "Ga", "Ga", "Ga", "Ga", "Ga", "Sb", "Sb", "Sb", "Sb", "As", "Ga", "As", "Ga", "As", "Ga", "As", "Ga", "Ga", "Sb", "Ga", "Sb", "Ga", "Sb", "Ga", "Sb", "As", "Ga", "As", "Ga", "As", "Ga", "As", "Ga", "Ga", "Sb", "Ga", "Sb", "Ga", "Sb", "Ga", "Sb", "As", "Ga", "As", "Ga", "As", "Ga", "As", "Ga", "Ga", "Sb", "Ga", "Sb", "Ga", "Sb", "Ga", "Sb", "As", "As", "As", "As", "Ga", "Ga", "Ga", "Ga", "Ga", "Ga", "Ga", "Ga", "Sb", "Sb", "Sb", "Sb", "Sc", "As", "As", "As", "As", "Ga", "Ga", "Ga", "Sc", "Sc", "Sc", "Sc", "Sc", "Sc", "Sc", "Sc", "Si", "Si", "Si", "Si", "Si", "Si", "Si", "Si", "Sc", "Sc", "Sc", "Sc", "Sc", "Sc", "Sc", "Sc", "Si", "Si", "Si", "Si", "Si", "Si", "Si", "Si", "Sc", "Sc", "Sc", "Sc", "Sc", "Sc", "Sc", "Sc", "Si", "Si", "Si", "Si", "Si", "Si", "Si", "Si"], "cartesian_positions_angstrom": [[2.094, 4.198, -17.036], [6.283, 4.196, -17.033], [4.188, 10.157, -16.898], [0.012, 10.155, -16.895], [2.091, 0.97, -16.89], [6.278, 0.97, -16.89], [4.187, 6.992, -16.828], [8.363, 6.986, -16.824], [4.185, 2.434, -15.804], [0.01, 2.452, -15.775], [6.276, 8.421, -15.645], [2.097, 8.421, -15.645], [4.189, 4.813, -15.322], [0.013, 4.814, -15.302], [6.28, 10.725, -15.002], [2.097, 10.725, -15.002], [2.164, 2.979, -14.077], [6.207, 2.977, -14.076], [2.112, 6.173, -14.041], [6.262, 6.172, -14.04], [4.188, 0.39, -13.965], [0.013, 0.409, -13.957], [4.184, 9.04, -13.819], [0.01, 9.032, -13.811], [4.183, 4.441, -12.965], [0.008, 4.302, -12.753], [2.109, 1.179, -11.735], [6.264, 1.179, -11.735], [2.12, 7.998, -11.661], [6.246, 8.0, -11.662], [0.008, 11.119, -11.518], [4.183, 11.112, -11.511], [4.182, 6.25, -11.304], [8.357, 6.386, -11.189], [6.267, 3.022, -9.675], [2.098, 3.022, -9.675], [4.182, 4.484, -9.488], [8.358, 4.506, -9.444], [0.005, 10.349, -9.204], [4.181, 10.361, -9.192], [2.1, 9.039, -9.214], [6.262, 9.039, -9.214], [4.177, 5.735, -7.312], [0.002, 5.747, -7.284], [8.354, 11.82, -7.23], [4.178, 11.827, -7.222], [2.088, 1.583, -7.4], [6.267, 1.582, -7.4], [6.262, 7.307, -7.285], [2.093, 7.308, -7.285], [0.0, 10.334, -5.22], [6.264, 8.96, -5.22], [0.0, 4.429, -5.22], [6.264, 3.055, -5.22], [4.176, 10.334, -5.22], [2.088, 8.96, -5.22], [4.176, 4.429, -5.22], [2.088, 3.055, -5.22], [0.0, 11.708, -3.132], [6.264, 7.381, -3.132], [0.0, 5.803, -3.132], [6.264, 1.476, -3.132], [4.176, 11.708, -3.132], [2.088, 7.381, -3.132], [4.176, 5.803, -3.132], [2.088, 1.476, -3.132], [0.0, 10.334, -1.044], [6.264, 8.96, -1.044], [0.0, 4.429, -1.044], [6.264, 3.055, -1.044], [4.176, 10.334, -1.044], [2.088, 8.96, -1.044], [4.176, 4.429, -1.044], [2.088, 3.055, -1.044], [0.0, 11.708, 1.044], [6.264, 7.381, 1.044], [0.0, 5.803, 1.044], [6.264, 1.476, 1.044], [4.176, 11.708, 1.044], [2.088, 7.381, 1.044], [4.176, 5.803, 1.044], [2.088, 1.476, 1.044], [0.0, 10.334, 3.132], [6.264, 8.96, 3.132], [0.0, 4.429, 3.132], [6.264, 3.055, 3.132], [4.176, 10.334, 3.132], [2.088, 8.96, 3.132], [4.176, 4.429, 3.132], [2.088, 3.055, 3.132], [0.0, 11.708, 5.22], [6.264, 7.381, 5.22], [0.0, 5.803, 5.22], [6.264, 1.476, 5.22], [4.176, 11.708, 5.22], [2.088, 7.381, 5.22], [4.176, 5.803, 5.22], [2.088, 1.476, 5.22], [4.173, 10.282, 7.267], [4.17, 4.428, 7.26], [0.001, 4.413, 7.269], [0.006, 10.307, 7.293], [6.226, 3.098, 7.258], [6.293, 8.942, 7.343], [2.065, 3.052, 7.316], [2.119, 8.914, 7.363], [8.131, 11.763, 9.245], [3.934, 11.629, 9.297], [4.363, 5.757, 9.327], [0.139, 5.759, 9.339], [5.989, 1.558, 9.351], [2.258, 7.321, 9.474], [6.432, 7.4, 9.475], [2.017, 1.577, 9.503], [8.276, 2.069, 11.302], [3.07, 10.715, 11.467], [7.27, 10.936, 11.521], [0.493, 4.674, 11.537], [4.787, 4.762, 11.55], [7.481, 8.387, 11.731], [3.207, 8.273, 11.786], [5.133, 2.277, 11.892], [2.743, 3.996, 13.077], [5.025, 9.982, 13.167], [0.849, 10.039, 13.19], [6.89, 4.12, 13.281], [2.938, 0.817, 13.321], [0.758, 6.722, 13.31], [4.887, 6.73, 13.374], [6.839, 0.797, 13.609], [0.701, 2.217, 14.184], [6.983, 8.139, 14.344], [2.786, 8.178, 14.381], [4.834, 2.295, 14.526], [0.703, 4.534, 15.007], [2.853, 10.494, 15.033], [4.828, 4.601, 15.058], [7.032, 10.424, 15.08], [2.766, 6.056, 16.111], [6.978, 6.042, 16.118], [0.734, 11.966, 16.138], [4.904, 11.951, 16.163], [4.899, 8.726, 16.224], [0.718, 8.734, 16.227], [2.752, 2.83, 16.224], [6.977, 2.837, 16.26], [6.986, 10.187, 17.433], [2.808, 10.207, 17.399], [0.708, 4.283, 17.386], [4.862, 4.283, 17.405], [6.989, 0.712, 17.96], [2.806, 0.724, 17.958], [0.706, 6.601, 17.927], [4.877, 6.6, 17.93], [6.975, 8.043, 19.078], [2.797, 8.057, 19.068], [0.714, 2.183, 19.116], [4.893, 2.182, 19.13], [6.967, 4.852, 19.183], [2.791, 4.856, 19.189], [0.72, 10.787, 19.203], [4.889, 10.795, 19.201], [6.981, 0.453, 20.351], [2.8, 0.456, 20.348], [0.708, 6.301, 20.319], [4.882, 6.309, 20.323], [6.98, 2.762, 20.947], [2.799, 2.763, 20.948], [0.712, 8.619, 20.844], [4.887, 8.631, 20.83]]}, "structure_relaxed_in_r2scan": {"lattice_angstrom": [[8.351, 0.0, 0.0], [0.0, 11.811, 0.0], [0.704, -5.887, 39.034]], "species": ["Sc", "Sc", "Sc", "Sc", "Sc", "Sc", "Sc", "Sc", "Si", "Si", "Si", "Si", "Si", "Si", "Si", "Si", "Sc", "Sc", "Sc", "Sc", "Sc", "Sc", "Sc", "Sc", "As", "Sb", "Sb", "Sb", "Sb", "Sb", "Ga", "Ga", "Ga", "Ga", "Ga", "Ga", "As", "As", "As", "As", "Ga", "Ga", "Ga", "Ga", "Ga", "Ga", "Sb", "Sb", "Sb", "Sb", "As", "Ga", "As", "Ga", "As", "Ga", "As", "Ga", "Ga", "Sb", "Ga", "Sb", "Ga", "Sb", "Ga", "Sb", "As", "Ga", "As", "Ga", "As", "Ga", "As", "Ga", "Ga", "Sb", "Ga", "Sb", "Ga", "Sb", "Ga", "Sb", "As", "Ga", "As", "Ga", "As", "Ga", "As", "Ga", "Ga", "Sb", "Ga", "Sb", "Ga", "Sb", "Ga", "Sb", "As", "As", "As", "As", "Ga", "Ga", "Ga", "Ga", "Ga", "Ga", "Ga", "Ga", "Sb", "Sb", "Sb", "Sb", "Sc", "As", "As", "As", "As", "Ga", "Ga", "Ga", "Sc", "Sc", "Sc", "Sc", "Sc", "Sc", "Sc", "Sc", "Si", "Si", "Si", "Si", "Si", "Si", "Si", "Si", "Sc", "Sc", "Sc", "Sc", "Sc", "Sc", "Sc", "Sc", "Si", "Si", "Si", "Si", "Si", "Si", "Si", "Si", "Sc", "Sc", "Sc", "Sc", "Sc", "Sc", "Sc", "Sc", "Si", "Si", "Si", "Si", "Si", "Si", "Si", "Si"], "cartesian_positions_angstrom": [[2.092, 4.18, -17.037], [6.284, 4.182, -17.034], [4.185, 10.132, -16.911], [0.01, 10.129, -16.911], [2.092, 0.974, -16.917], [6.28, 0.973, -16.917], [4.185, 6.999, -16.842], [8.361, 6.996, -16.844], [4.187, 2.421, -15.8], [0.012, 2.447, -15.775], [6.275, 8.408, -15.634], [2.095, 8.41, -15.633], [4.186, 4.812, -15.33], [0.011, 4.819, -15.303], [6.277, 10.725, -15.01], [2.095, 10.725, -15.009], [2.165, 2.984, -14.08], [6.206, 2.984, -14.079], [2.125, 6.145, -14.028], [6.249, 6.147, -14.029], [4.187, 0.385, -13.992], [0.011, 0.405, -13.983], [4.186, 9.073, -13.854], [0.012, 9.057, -13.846], [4.187, 4.437, -12.952], [0.01, 4.307, -12.743], [2.111, 1.156, -11.726], [6.257, 1.156, -11.726], [2.125, 7.963, -11.636], [6.24, 7.964, -11.637], [0.008, 11.11, -11.524], [4.183, 11.098, -11.518], [4.183, 6.243, -11.296], [8.358, 6.385, -11.188], [6.267, 3.022, -9.713], [2.096, 3.022, -9.713], [4.181, 4.483, -9.486], [8.357, 4.505, -9.446], [0.005, 10.353, -9.2], [4.181, 10.37, -9.186], [2.104, 9.046, -9.208], [6.259, 9.046, -9.209], [4.178, 5.735, -7.316], [0.003, 5.747, -7.287], [8.354, 11.826, -7.231], [4.179, 11.836, -7.22], [2.089, 1.595, -7.41], [6.268, 1.595, -7.41], [6.263, 7.309, -7.285], [2.094, 7.309, -7.285], [0.0, 10.334, -5.22], [6.264, 8.96, -5.22], [0.0, 4.429, -5.22], [6.264, 3.055, -5.22], [4.176, 10.334, -5.22], [2.088, 8.96, -5.22], [4.176, 4.429, -5.22], [2.088, 3.055, -5.22], [0.0, 11.708, -3.132], [6.264, 7.381, -3.132], [0.0, 5.803, -3.132], [6.264, 1.476, -3.132], [4.176, 11.708, -3.132], [2.088, 7.381, -3.132], [4.176, 5.803, -3.132], [2.088, 1.476, -3.132], [0.0, 10.334, -1.044], [6.264, 8.96, -1.044], [0.0, 4.429, -1.044], [6.264, 3.055, -1.044], [4.176, 10.334, -1.044], [2.088, 8.96, -1.044], [4.176, 4.429, -1.044], [2.088, 3.055, -1.044], [0.0, 11.708, 1.044], [6.264, 7.381, 1.044], [0.0, 5.803, 1.044], [6.264, 1.476, 1.044], [4.176, 11.708, 1.044], [2.088, 7.381, 1.044], [4.176, 5.803, 1.044], [2.088, 1.476, 1.044], [0.0, 10.334, 3.132], [6.264, 8.96, 3.132], [0.0, 4.429, 3.132], [6.264, 3.055, 3.132], [4.176, 10.334, 3.132], [2.088, 8.96, 3.132], [4.176, 4.429, 3.132], [2.088, 3.055, 3.132], [0.0, 11.708, 5.22], [6.264, 7.381, 5.22], [0.0, 5.803, 5.22], [6.264, 1.476, 5.22], [4.176, 11.708, 5.22], [2.088, 7.381, 5.22], [4.176, 5.803, 5.22], [2.088, 1.476, 5.22], [4.183, 10.279, 7.257], [4.172, 4.424, 7.249], [0.004, 4.418, 7.264], [0.018, 10.299, 7.274], [6.234, 3.098, 7.264], [6.301, 8.937, 7.354], [2.063, 3.049, 7.322], [2.13, 8.911, 7.372], [8.164, 11.762, 9.223], [3.955, 11.627, 9.296], [4.354, 5.759, 9.321], [0.132, 5.771, 9.336], [6.016, 1.534, 9.335], [2.252, 7.322, 9.483], [6.423, 7.399, 9.487], [2.04, 1.58, 9.497], [8.289, 2.041, 11.297], [3.044, 10.716, 11.444], [7.279, 10.929, 11.505], [0.496, 4.658, 11.51], [4.785, 4.742, 11.532], [7.467, 8.376, 11.736], [3.204, 8.282, 11.777], [5.167, 2.267, 11.887], [2.741, 3.983, 13.087], [5.028, 9.99, 13.144], [0.861, 10.025, 13.161], [6.903, 4.077, 13.286], [2.971, 0.813, 13.329], [0.761, 6.691, 13.305], [4.877, 6.704, 13.371], [6.819, 0.792, 13.611], [0.7, 2.201, 14.183], [6.984, 8.126, 14.326], [2.79, 8.172, 14.362], [4.84, 2.302, 14.54], [0.714, 4.542, 14.999], [2.839, 10.498, 15.018], [4.846, 4.608, 15.06], [7.02, 10.417, 15.068], [2.779, 6.051, 16.137], [6.981, 6.034, 16.138], [0.727, 11.958, 16.165], [4.896, 11.94, 16.2], [4.897, 8.729, 16.205], [0.722, 8.739, 16.215], [2.774, 2.842, 16.231], [6.969, 2.853, 16.28], [6.989, 10.179, 17.443], [2.813, 10.201, 17.411], [0.714, 4.276, 17.396], [4.87, 4.298, 17.42], [6.985, 0.715, 17.97], [2.798, 0.726, 17.971], [0.708, 6.607, 17.929], [4.883, 6.613, 17.943], [6.978, 8.039, 19.101], [2.801, 8.051, 19.092], [0.712, 2.18, 19.149], [4.89, 2.183, 19.16], [6.97, 4.882, 19.172], [2.802, 4.885, 19.183], [0.72, 10.819, 19.208], [4.888, 10.825, 19.21], [6.982, 0.477, 20.379], [2.801, 0.479, 20.379], [0.713, 6.317, 20.335], [4.888, 6.332, 20.338], [6.978, 2.797, 20.954], [2.802, 2.798, 20.953], [0.714, 8.642, 20.857], [4.888, 8.657, 20.852]]}}, {"contact_face": "(110)", "contact_strains_percent": [-1.3, -4.1], "area_angstrom2": 74.0, "formula": "As21Ga36Sb18Sc34Si24", "electron_barrier_eV": -0.06, "hole_barrier_eV": 0.47, "interface_energy_J_per_m2": 0.35, "depth_of_the_deepest_atom_whose_bonding_differs_from_the_bulks_angstrom": 4.4, "k_mesh": [4, 4, 1], "largest_force_eV_per_angstrom": 0.064, "relaxation_settled": true, "thickest_mixed_layer_angstrom": 2.2, "contact_atoms": 58, "contact_atoms_over_3.6_angstrom_from_the_semiconductors": 40, "structure_from_the_learned_potential": {"lattice_angstrom": [[4.176, 5.905, 0.0], [-8.351, 5.905, 0.0], [-3.966, -1.528, 39.697]], "species": ["Si", "Si", "Si", "Si", "Si", "Si", "Si", "Si", "Sc", "Sc", "Sc", "Sc", "Sc", "Sc", "Sc", "Sc", "As", "As", "As", "Ga", "As", "Sb", "Ga", "Sb", "Ga", "Ga", "Sb", "As", "As", "Ga", "Ga", "As", "Ga", "Ga", "Ga", "Ga", "Sb", "Sb", "Sb", "As", "Ga", "As", "Ga", "As", "Ga", "Ga", "Sb", "Ga", "Sb", "Ga", "Sb", "As", "Ga", "As", "Ga", "As", "Ga", "Ga", "Sb", "Ga", "Sb", "Ga", "Sb", "As", "Ga", "As", "Ga", "As", "Ga", "Ga", "Sb", "Ga", "Sb", "Ga", "Sb", "Ga", "As", "As", "As", "Ga", "Ga", "Ga", "Ga", "Sc", "Sb", "Sc", "Sb", "Ga", "Ga", "As", "Ga", "Sb", "As", "Sc", "Sc", "Sc", "Sc", "Sc", "Sc", "Sc", "Sc", "Si", "Si", "Si", "Si", "Si", "Si", "Si", "Si", "Sc", "Sc", "Sc", "Sc", "Sc", "Sc", "Sc", "Sc", "Si", "Si", "Si", "Si", "Si", "Si", "Si", "Si", "Sc", "Sc", "Sc", "Sc", "Sc", "Sc", "Sc", "Sc"], "cartesian_positions_angstrom": [[-2.843, 3.994, -17.507], [-4.921, 9.866, -17.504], [-7.03, 6.951, -17.508], [-0.743, 6.966, -17.463], [-2.682, 10.553, -16.94], [-4.82, 7.532, -16.942], [-0.658, 4.663, -16.838], [1.475, 7.625, -16.8], [3.486, 6.174, -15.941], [-2.838, 6.129, -15.859], [-0.672, 9.2, -15.841], [1.353, 3.232, -15.882], [-3.792, 9.033, -14.974], [-6.067, 6.22, -14.722], [0.368, 6.221, -14.727], [-1.845, 3.268, -14.591], [-1.732, 7.656, -14.016], [-3.979, 4.785, -13.794], [-4.392, 11.061, -13.531], [-6.013, 8.901, -13.321], [0.188, 4.085, -13.163], [1.999, 7.645, -11.795], [-4.108, 5.681, -11.482], [-2.004, 7.247, -11.452], [0.204, 5.767, -11.298], [4.026, 6.088, -11.29], [-6.16, 7.296, -11.294], [-4.195, 10.406, -9.38], [-4.164, 4.409, -9.372], [-2.117, 3.028, -9.501], [-2.108, 9.028, -9.463], [0.019, 4.38, -9.296], [-6.221, 8.992, -9.291], [-4.162, 5.806, -7.294], [0.008, 5.817, -7.277], [-4.189, 11.726, -7.274], [-2.088, 7.402, -7.364], [2.087, 7.403, -7.354], [-6.254, 7.36, -7.267], [-4.176, 4.429, -5.22], [-2.088, 8.96, -5.22], [-4.176, 10.334, -5.22], [2.088, 3.055, -5.22], [0.0, 4.429, -5.22], [-2.088, 3.055, -5.22], [-4.176, 5.803, -3.132], [-2.088, 7.381, -3.132], [-4.176, 11.708, -3.132], [-6.264, 7.381, -3.132], [0.0, 5.803, -3.132], [2.088, 7.381, -3.132], [-4.176, 4.429, -1.044], [-2.088, 8.96, -1.044], [-4.176, 10.334, -1.044], [2.088, 3.055, -1.044], [0.0, 4.429, -1.044], [-2.088, 3.055, -1.044], [-4.176, 5.803, 1.044], [-2.088, 7.381, 1.044], [-4.176, 11.708, 1.044], [-6.264, 7.381, 1.044], [0.0, 5.803, 1.044], [2.088, 7.381, 1.044], [-4.176, 4.429, 3.132], [-2.088, 8.96, 3.132], [-4.176, 10.334, 3.132], [2.088, 3.055, 3.132], [0.0, 4.429, 3.132], [-2.088, 3.055, 3.132], [-4.176, 5.803, 5.22], [-2.088, 7.381, 5.22], [-4.176, 11.708, 5.22], [-6.264, 7.381, 5.22], [0.0, 5.803, 5.22], [2.088, 7.381, 5.22], [-2.026, 3.181, 7.124], [-4.176, 4.447, 7.28], [-4.28, 10.243, 7.299], [-0.018, 4.624, 7.345], [1.901, 3.049, 7.394], [-1.961, 8.597, 7.598], [-4.18, 6.58, 8.526], [3.793, 5.971, 9.103], [-1.78, 4.928, 9.365], [-2.23, 1.969, 9.518], [-3.568, 8.906, 9.787], [-6.624, 7.483, 9.675], [-0.925, 7.577, 10.009], [0.693, 5.566, 10.918], [3.001, 4.605, 11.083], [-0.255, 3.064, 11.201], [-3.423, 6.411, 11.336], [-1.331, 9.586, 11.51], [0.946, 8.156, 12.496], [-3.297, 11.132, 12.549], [-5.597, 8.159, 12.476], [-1.209, 5.183, 12.736], [1.854, 5.245, 13.584], [-2.364, 8.146, 13.59], [-4.464, 5.118, 13.654], [-0.233, 2.269, 13.827], [-4.519, 9.671, 14.62], [-6.578, 6.723, 14.647], [-0.339, 6.82, 14.68], [-2.434, 3.79, 14.71], [-4.382, 7.372, 15.246], [1.868, 7.386, 15.289], [-2.314, 10.317, 15.273], [-0.194, 4.504, 15.308], [1.794, 3.022, 16.34], [-2.378, 5.994, 16.366], [3.876, 5.958, 16.337], [-0.298, 8.942, 16.385], [-5.577, 6.015, 17.343], [-1.395, 3.078, 17.361], [-3.503, 8.96, 17.342], [0.689, 6.044, 17.382], [-3.57, 4.619, 18.462], [0.6, 1.643, 18.438], [-1.489, 7.571, 18.467], [2.689, 4.596, 18.436], [-1.356, 5.262, 19.05], [-5.534, 8.189, 19.016], [0.734, 8.222, 19.053], [-3.437, 11.148, 19.011], [0.643, 3.828, 20.115], [-3.528, 6.788, 20.135], [2.732, 6.78, 20.11], [-1.429, 9.757, 20.142], [-6.722, 6.817, 21.11], [-2.543, 3.892, 21.167], [-4.632, 9.775, 21.075], [-0.465, 6.848, 21.144]]}, "structure_relaxed_in_r2scan": {"lattice_angstrom": [[4.176, 5.905, 0.0], [-8.351, 5.905, 0.0], [-3.938, -1.557, 39.724]], "species": ["Si", "Si", "Si", "Si", "Si", "Si", "Si", "Si", "Sc", "Sc", "Sc", "Sc", "Sc", "Sc", "Sc", "Sc", "As", "As", "As", "Ga", "As", "Sb", "Ga", "Sb", "Ga", "Ga", "Sb", "As", "As", "Ga", "Ga", "As", "Ga", "Ga", "Ga", "Ga", "Sb", "Sb", "Sb", "As", "Ga", "As", "Ga", "As", "Ga", "Ga", "Sb", "Ga", "Sb", "Ga", "Sb", "As", "Ga", "As", "Ga", "As", "Ga", "Ga", "Sb", "Ga", "Sb", "Ga", "Sb", "As", "Ga", "As", "Ga", "As", "Ga", "Ga", "Sb", "Ga", "Sb", "Ga", "Sb", "Ga", "As", "As", "As", "Ga", "Ga", "Ga", "Ga", "Sc", "Sb", "Sc", "Sb", "Ga", "Ga", "As", "Ga", "Sb", "As", "Sc", "Sc", "Sc", "Sc", "Sc", "Sc", "Sc", "Sc", "Si", "Si", "Si", "Si", "Si", "Si", "Si", "Si", "Sc", "Sc", "Sc", "Sc", "Sc", "Sc", "Sc", "Sc", "Si", "Si", "Si", "Si", "Si", "Si", "Si", "Si", "Sc", "Sc", "Sc", "Sc", "Sc", "Sc", "Sc", "Sc"], "cartesian_positions_angstrom": [[-2.864, 4.007, -17.505], [-4.928, 9.876, -17.511], [-7.038, 6.966, -17.516], [-0.752, 6.971, -17.466], [-2.692, 10.56, -16.922], [-4.823, 7.539, -16.916], [-0.665, 4.664, -16.828], [1.474, 7.628, -16.784], [3.495, 6.176, -15.931], [-2.835, 6.14, -15.876], [-0.694, 9.192, -15.849], [1.358, 3.224, -15.871], [-3.796, 9.039, -14.971], [-6.074, 6.243, -14.72], [0.333, 6.204, -14.751], [-1.847, 3.294, -14.596], [-1.745, 7.669, -13.975], [-3.985, 4.804, -13.812], [-4.468, 11.06, -13.53], [-6.021, 8.861, -13.314], [0.214, 4.083, -13.152], [2.002, 7.666, -11.809], [-4.094, 5.655, -11.483], [-1.998, 7.23, -11.428], [0.216, 5.778, -11.3], [4.023, 6.096, -11.29], [-6.146, 7.269, -11.283], [-4.195, 10.406, -9.374], [-4.159, 4.406, -9.355], [-2.111, 3.024, -9.501], [-2.103, 9.037, -9.465], [0.028, 4.377, -9.298], [-6.214, 8.98, -9.296], [-4.159, 5.806, -7.294], [0.011, 5.812, -7.281], [-4.179, 11.722, -7.274], [-2.083, 7.408, -7.369], [2.094, 7.398, -7.351], [-6.246, 7.365, -7.264], [-4.176, 4.429, -5.22], [-2.088, 8.96, -5.22], [-4.176, 10.334, -5.22], [2.088, 3.055, -5.22], [0.0, 4.429, -5.22], [-2.088, 3.055, -5.22], [-4.176, 5.803, -3.132], [-2.088, 7.381, -3.132], [-4.176, 11.708, -3.132], [-6.264, 7.381, -3.132], [0.0, 5.803, -3.132], [2.088, 7.381, -3.132], [-4.176, 4.429, -1.044], [-2.088, 8.96, -1.044], [-4.176, 10.334, -1.044], [2.088, 3.055, -1.044], [0.0, 4.429, -1.044], [-2.088, 3.055, -1.044], [-4.176, 5.803, 1.044], [-2.088, 7.381, 1.044], [-4.176, 11.708, 1.044], [-6.264, 7.381, 1.044], [0.0, 5.803, 1.044], [2.088, 7.381, 1.044], [-4.176, 4.429, 3.132], [-2.088, 8.96, 3.132], [-4.176, 10.334, 3.132], [2.088, 3.055, 3.132], [0.0, 4.429, 3.132], [-2.088, 3.055, 3.132], [-4.176, 5.803, 5.22], [-2.088, 7.381, 5.22], [-4.176, 11.708, 5.22], [-6.264, 7.381, 5.22], [0.0, 5.803, 5.22], [2.088, 7.381, 5.22], [-2.061, 3.203, 7.117], [-4.216, 4.443, 7.265], [-4.327, 10.263, 7.277], [-0.042, 4.629, 7.328], [1.87, 3.077, 7.36], [-2.023, 8.619, 7.578], [-4.186, 6.579, 8.55], [3.781, 5.974, 9.084], [-1.781, 5.0, 9.361], [-2.193, 2.036, 9.516], [-3.449, 8.888, 9.858], [-6.608, 7.512, 9.603], [-0.831, 7.542, 10.015], [0.674, 5.441, 10.978], [3.003, 4.607, 11.031], [-0.281, 2.983, 11.24], [-3.437, 6.417, 11.374], [-1.305, 9.583, 11.512], [0.995, 8.118, 12.478], [-3.319, 11.106, 12.584], [-5.573, 8.137, 12.441], [-1.235, 5.184, 12.762], [1.842, 5.212, 13.601], [-2.36, 8.152, 13.566], [-4.473, 5.096, 13.652], [-0.23, 2.286, 13.853], [-4.527, 9.641, 14.61], [-6.568, 6.718, 14.639], [-0.335, 6.823, 14.667], [-2.437, 3.766, 14.708], [-4.361, 7.346, 15.257], [1.883, 7.362, 15.307], [-2.306, 10.296, 15.281], [-0.198, 4.504, 15.326], [1.81, 3.01, 16.349], [-2.363, 5.971, 16.378], [3.892, 5.934, 16.336], [-0.293, 8.929, 16.407], [-5.567, 6.001, 17.357], [-1.391, 3.061, 17.376], [-3.501, 8.948, 17.355], [0.69, 6.035, 17.404], [-3.568, 4.61, 18.472], [0.604, 1.631, 18.436], [-1.49, 7.56, 18.475], [2.695, 4.586, 18.444], [-1.344, 5.239, 19.086], [-5.518, 8.167, 19.042], [0.749, 8.207, 19.084], [-3.416, 11.128, 19.044], [0.663, 3.813, 20.144], [-3.514, 6.772, 20.158], [2.751, 6.761, 20.13], [-1.414, 9.732, 20.169], [-6.705, 6.805, 21.142], [-2.534, 3.872, 21.21], [-4.62, 9.756, 21.1], [-0.45, 6.831, 21.173]]}}, {"contact_face": "(010)", "contact_strains_percent": [3.3, -6.7], "area_angstrom2": 98.6, "formula": "As28Ga50Sb25Sc42Si28", "electron_barrier_eV": 0.01, "hole_barrier_eV": 0.4, "interface_energy_J_per_m2": 0.04, "rough_electron_barriers_at_the_semiconductors_upper_and_lower_faces_from_the_field_in_its_middle_eV": [-0.17, 0.19], "k_mesh": [4, 2, 1], "largest_force_eV_per_angstrom": 0.11, "relaxation_settled": true, "thickest_mixed_layer_angstrom": 1.8, "contact_atoms": 70, "contact_atoms_over_3.6_angstrom_from_the_semiconductors": 42, "structure_from_the_learned_potential": {"lattice_angstrom": [[8.351, 0.0, 0.0], [0.0, 11.811, 0.0], [1.824, 0.803, 39.223]], "species": ["Si", "Si", "Si", "Si", "Si", "Si", "Si", "Sc", "Sc", "Sc", "Sc", "Sc", "Sc", "Sc", "Sc", "Sc", "Sc", "Sc", "Sc", "Sc", "Sc", "As", "As", "As", "As", "Sb", "Sb", "Ga", "Ga", "Ga", "Ga", "Ga", "Ga", "Sb", "Sb", "Sb", "Ga", "As", "As", "Ga", "Ga", "As", "Ga", "As", "Ga", "Ga", "Ga", "Ga", "Ga", "Sb", "Sb", "Sb", "Sb", "As", "Ga", "As", "Ga", "As", "Ga", "As", "Ga", "Ga", "Sb", "Ga", "Sb", "Ga", "Sb", "Ga", "Sb", "As", "Ga", "As", "Ga", "As", "Ga", "As", "Ga", "Ga", "Sb", "Ga", "Sb", "Ga", "Sb", "Ga", "Sb", "As", "Ga", "As", "Ga", "As", "Ga", "As", "Ga", "Ga", "Sb", "Ga", "Sb", "Ga", "Sb", "Ga", "Sb", "As", "As", "Ga", "As", "As", "Ga", "Ga", "Ga", "Ga", "Ga", "Sb", "Sb", "Ga", "Ga", "Sb", "Sb", "Sc", "Ga", "Ga", "As", "As", "Ga", "Sc", "Sc", "As", "Sc", "Sc", "Sc", "Sc", "As", "Sc", "Sc", "Sc", "Sc", "Sc", "Sc", "Sc", "Si", "Si", "Si", "Si", "Si", "Si", "Si", "Si", "Si", "Si", "Si", "Si", "Si", "Si", "Sc", "Sc", "Sc", "Sc", "Sc", "Sc", "Sc", "Sc", "Sc", "Sc", "Sc", "Sc", "Sc", "Sc", "Si", "Si", "Si", "Si", "Si", "Si", "Si"], "cartesian_positions_angstrom": [[8.178, 11.186, -17.535], [3.386, 1.058, -17.512], [2.193, 4.44, -17.474], [4.595, 9.499, -17.485], [1.015, 7.792, -17.445], [6.974, 2.746, -17.458], [5.783, 6.116, -17.42], [5.786, 12.029, -17.023], [2.195, 10.313, -16.972], [6.975, 8.648, -16.894], [4.575, 3.598, -16.9], [1.02, 1.91, -16.906], [3.41, 6.969, -16.862], [8.167, 5.272, -16.819], [8.166, 11.201, -14.77], [2.193, 4.523, -14.693], [1.252, 7.727, -14.641], [3.466, 1.086, -14.662], [4.604, 9.623, -14.583], [5.665, 6.001, -14.569], [6.801, 2.688, -14.486], [5.792, 11.996, -14.408], [2.212, 10.332, -14.354], [8.126, 5.236, -14.064], [4.49, 3.615, -14.172], [7.038, 8.555, -13.968], [0.998, 1.986, -13.932], [3.597, 7.099, -13.095], [0.63, 9.764, -12.453], [5.144, 8.84, -11.867], [4.656, 11.406, -11.598], [7.742, 5.798, -11.474], [5.213, 6.066, -11.393], [6.46, 1.581, -11.578], [2.373, 1.189, -11.504], [1.528, 7.509, -11.439], [0.063, 11.736, -11.104], [0.07, 4.372, -9.49], [4.349, 4.576, -9.488], [2.264, 3.134, -9.612], [6.108, 8.918, -9.529], [4.083, 10.418, -9.275], [6.326, 3.029, -9.402], [8.239, 10.286, -9.167], [2.033, 9.032, -9.259], [0.023, 5.754, -7.365], [4.23, 5.794, -7.31], [4.107, 11.762, -7.226], [8.319, 11.772, -7.219], [6.292, 7.38, -7.388], [2.067, 1.573, -7.398], [6.218, 1.492, -7.296], [2.113, 7.33, -7.287], [0.0, 10.334, -5.22], [6.264, 8.96, -5.22], [0.0, 4.429, -5.22], [6.264, 3.055, -5.22], [4.176, 10.334, -5.22], [2.088, 8.96, -5.22], [4.176, 4.429, -5.22], [2.088, 3.055, -5.22], [0.0, 11.708, -3.132], [6.264, 7.381, -3.132], [0.0, 5.803, -3.132], [6.264, 1.476, -3.132], [4.176, 11.708, -3.132], [2.088, 7.381, -3.132], [4.176, 5.803, -3.132], [2.088, 1.476, -3.132], [0.0, 10.334, -1.044], [6.264, 8.96, -1.044], [0.0, 4.429, -1.044], [6.264, 3.055, -1.044], [4.176, 10.334, -1.044], [2.088, 8.96, -1.044], [4.176, 4.429, -1.044], [2.088, 3.055, -1.044], [0.0, 11.708, 1.044], [6.264, 7.381, 1.044], [0.0, 5.803, 1.044], [6.264, 1.476, 1.044], [4.176, 11.708, 1.044], [2.088, 7.381, 1.044], [4.176, 5.803, 1.044], [2.088, 1.476, 1.044], [0.0, 10.334, 3.132], [6.264, 8.96, 3.132], [0.0, 4.429, 3.132], [6.264, 3.055, 3.132], [4.176, 10.334, 3.132], [2.088, 8.96, 3.132], [4.176, 4.429, 3.132], [2.088, 3.055, 3.132], [0.0, 11.708, 5.22], [6.264, 7.381, 5.22], [0.0, 5.803, 5.22], [6.264, 1.476, 5.22], [4.176, 11.708, 5.22], [2.088, 7.381, 5.22], [4.176, 5.803, 5.22], [2.088, 1.476, 5.22], [0.074, 4.395, 7.235], [8.318, 10.405, 7.293], [2.055, 9.043, 7.212], [4.131, 4.42, 7.355], [4.18, 10.326, 7.331], [6.287, 3.138, 7.29], [6.248, 8.965, 7.274], [2.107, 2.94, 7.425], [4.009, 5.922, 9.347], [8.187, 5.527, 9.438], [1.8, 7.47, 9.34], [6.196, 7.381, 9.345], [0.125, 11.611, 9.484], [3.883, 10.874, 9.747], [6.796, 2.13, 9.738], [2.286, 1.496, 9.798], [8.0, 9.096, 10.9], [0.579, 3.549, 11.003], [2.721, 8.819, 11.481], [6.024, 10.626, 11.695], [4.12, 5.067, 11.707], [5.384, 1.534, 11.867], [8.197, 0.768, 12.074], [1.65, 6.027, 12.152], [7.535, 6.748, 12.172], [5.136, 7.742, 12.291], [6.524, 4.227, 12.301], [3.582, 11.292, 12.379], [2.843, 2.751, 12.402], [1.083, 10.237, 12.771], [6.453, 10.304, 14.395], [2.756, 8.634, 14.471], [0.468, 3.53, 14.479], [4.017, 5.238, 14.498], [5.217, 1.874, 14.549], [1.665, 0.236, 14.673], [7.602, 6.947, 14.7], [7.61, 1.021, 15.07], [1.649, 6.095, 15.126], [5.172, 7.784, 15.097], [6.42, 4.384, 15.116], [4.053, 11.148, 15.149], [2.848, 2.744, 15.16], [0.426, 9.431, 15.342], [7.015, 2.697, 16.682], [3.444, 1.038, 16.737], [8.202, 11.206, 16.742], [5.801, 6.075, 16.708], [2.249, 4.423, 16.724], [4.614, 9.446, 16.696], [1.05, 7.723, 16.821], [4.637, 3.556, 17.382], [1.058, 1.902, 17.374], [5.81, 11.981, 17.35], [3.443, 6.924, 17.392], [8.192, 5.215, 17.392], [2.232, 10.29, 17.38], [6.99, 8.605, 17.417], [7.008, 2.718, 19.476], [3.43, 1.024, 19.486], [8.207, 11.136, 19.496], [5.816, 6.08, 19.51], [2.235, 4.414, 19.508], [4.633, 9.438, 19.49], [1.044, 7.749, 19.556], [4.619, 3.559, 20.152], [1.054, 1.894, 20.137], [5.814, 11.979, 20.123], [3.437, 6.93, 20.18], [8.202, 5.242, 20.193], [2.24, 10.274, 20.146], [7.01, 8.598, 20.191]]}, "structure_relaxed_in_r2scan": {"lattice_angstrom": [[8.351, 0.0, 0.0], [0.0, 11.811, 0.0], [1.815, 0.805, 39.231]], "species": ["Si", "Si", "Si", "Si", "Si", "Si", "Si", "Sc", "Sc", "Sc", "Sc", "Sc", "Sc", "Sc", "Sc", "Sc", "Sc", "Sc", "Sc", "Sc", "Sc", "As", "As", "As", "As", "Sb", "Sb", "Ga", "Ga", "Ga", "Ga", "Ga", "Ga", "Sb", "Sb", "Sb", "Ga", "As", "As", "Ga", "Ga", "As", "Ga", "As", "Ga", "Ga", "Ga", "Ga", "Ga", "Sb", "Sb", "Sb", "Sb", "As", "Ga", "As", "Ga", "As", "Ga", "As", "Ga", "Ga", "Sb", "Ga", "Sb", "Ga", "Sb", "Ga", "Sb", "As", "Ga", "As", "Ga", "As", "Ga", "As", "Ga", "Ga", "Sb", "Ga", "Sb", "Ga", "Sb", "Ga", "Sb", "As", "Ga", "As", "Ga", "As", "Ga", "As", "Ga", "Ga", "Sb", "Ga", "Sb", "Ga", "Sb", "Ga", "Sb", "As", "As", "Ga", "As", "As", "Ga", "Ga", "Ga", "Ga", "Ga", "Sb", "Sb", "Ga", "Ga", "Sb", "Sb", "Sc", "Ga", "Ga", "As", "As", "Ga", "Sc", "Sc", "As", "Sc", "Sc", "Sc", "Sc", "As", "Sc", "Sc", "Sc", "Sc", "Sc", "Sc", "Sc", "Si", "Si", "Si", "Si", "Si", "Si", "Si", "Si", "Si", "Si", "Si", "Si", "Si", "Si", "Sc", "Sc", "Sc", "Sc", "Sc", "Sc", "Sc", "Sc", "Sc", "Sc", "Sc", "Sc", "Sc", "Sc", "Si", "Si", "Si", "Si", "Si", "Si", "Si"], "cartesian_positions_angstrom": [[8.178, 11.19, -17.545], [3.382, 1.057, -17.523], [2.199, 4.425, -17.477], [4.593, 9.497, -17.472], [1.024, 7.798, -17.444], [6.98, 2.752, -17.454], [5.79, 6.1, -17.416], [5.783, 12.032, -17.043], [2.199, 10.324, -16.99], [6.978, 8.644, -16.922], [4.581, 3.595, -16.924], [1.02, 1.915, -16.925], [3.415, 6.955, -16.864], [8.178, 5.263, -16.828], [8.184, 11.208, -14.795], [2.186, 4.506, -14.694], [1.253, 7.769, -14.658], [3.472, 1.096, -14.728], [4.613, 9.652, -14.59], [5.687, 5.98, -14.599], [6.797, 2.677, -14.467], [5.803, 11.992, -14.42], [2.22, 10.339, -14.341], [8.138, 5.252, -14.044], [4.483, 3.616, -14.159], [7.044, 8.566, -14.027], [1.009, 1.989, -13.906], [3.603, 7.15, -13.124], [0.607, 9.749, -12.458], [5.188, 8.833, -11.908], [4.642, 11.411, -11.598], [7.709, 5.842, -11.461], [5.138, 5.966, -11.456], [6.442, 1.585, -11.587], [2.348, 1.187, -11.48], [1.544, 7.513, -11.44], [0.041, 11.724, -11.098], [0.052, 4.381, -9.472], [4.344, 4.554, -9.477], [2.24, 3.147, -9.616], [6.101, 8.91, -9.522], [4.085, 10.415, -9.269], [6.319, 3.009, -9.406], [8.228, 10.283, -9.144], [2.026, 9.03, -9.268], [0.029, 5.755, -7.363], [4.234, 5.795, -7.307], [4.112, 11.768, -7.226], [8.33, 11.776, -7.218], [6.297, 7.374, -7.373], [2.075, 1.578, -7.404], [6.224, 1.491, -7.29], [2.119, 7.335, -7.288], [0.0, 10.334, -5.22], [6.264, 8.96, -5.22], [0.0, 4.429, -5.22], [6.264, 3.055, -5.22], [4.176, 10.334, -5.22], [2.088, 8.96, -5.22], [4.176, 4.429, -5.22], [2.088, 3.055, -5.22], [0.0, 11.708, -3.132], [6.264, 7.381, -3.132], [0.0, 5.803, -3.132], [6.264, 1.476, -3.132], [4.176, 11.708, -3.132], [2.088, 7.381, -3.132], [4.176, 5.803, -3.132], [2.088, 1.476, -3.132], [0.0, 10.334, -1.044], [6.264, 8.96, -1.044], [0.0, 4.429, -1.044], [6.264, 3.055, -1.044], [4.176, 10.334, -1.044], [2.088, 8.96, -1.044], [4.176, 4.429, -1.044], [2.088, 3.055, -1.044], [0.0, 11.708, 1.044], [6.264, 7.381, 1.044], [0.0, 5.803, 1.044], [6.264, 1.476, 1.044], [4.176, 11.708, 1.044], [2.088, 7.381, 1.044], [4.176, 5.803, 1.044], [2.088, 1.476, 1.044], [0.0, 10.334, 3.132], [6.264, 8.96, 3.132], [0.0, 4.429, 3.132], [6.264, 3.055, 3.132], [4.176, 10.334, 3.132], [2.088, 8.96, 3.132], [4.176, 4.429, 3.132], [2.088, 3.055, 3.132], [0.0, 11.708, 5.22], [6.264, 7.381, 5.22], [0.0, 5.803, 5.22], [6.264, 1.476, 5.22], [4.176, 11.708, 5.22], [2.088, 7.381, 5.22], [4.176, 5.803, 5.22], [2.088, 1.476, 5.22], [0.092, 4.402, 7.24], [8.313, 10.42, 7.298], [2.036, 9.039, 7.219], [4.15, 4.402, 7.334], [4.178, 10.312, 7.299], [6.317, 3.126, 7.301], [6.256, 8.963, 7.269], [2.123, 2.914, 7.441], [4.032, 5.93, 9.3], [8.194, 5.528, 9.471], [1.843, 7.45, 9.343], [6.203, 7.384, 9.335], [0.112, 11.621, 9.506], [3.907, 10.846, 9.71], [6.803, 2.197, 9.801], [2.28, 1.514, 9.822], [8.058, 9.056, 10.96], [0.573, 3.536, 11.06], [2.751, 8.848, 11.455], [6.044, 10.402, 11.751], [4.104, 5.159, 11.691], [5.354, 1.771, 11.915], [7.97, 0.66, 12.137], [1.654, 6.042, 12.153], [7.557, 6.744, 12.206], [5.153, 7.775, 12.263], [6.475, 4.294, 12.296], [3.705, 11.338, 12.328], [2.882, 2.843, 12.375], [1.184, 10.31, 12.723], [6.426, 10.271, 14.458], [2.716, 8.646, 14.464], [0.45, 3.484, 14.439], [4.011, 5.227, 14.516], [5.217, 1.862, 14.53], [1.664, 0.231, 14.682], [7.589, 6.946, 14.729], [7.602, 0.981, 15.08], [1.637, 6.093, 15.124], [5.145, 7.77, 15.098], [6.416, 4.382, 15.119], [4.047, 11.149, 15.162], [2.847, 2.743, 15.158], [0.414, 9.418, 15.349], [7.008, 2.693, 16.688], [3.443, 1.038, 16.743], [8.19, 11.188, 16.77], [5.79, 6.074, 16.728], [2.243, 4.413, 16.733], [4.61, 9.442, 16.717], [1.043, 7.727, 16.83], [4.63, 3.556, 17.355], [1.049, 1.886, 17.355], [5.807, 11.982, 17.341], [3.431, 6.924, 17.38], [8.19, 5.205, 17.366], [2.231, 10.301, 17.367], [6.982, 8.597, 17.42], [6.998, 2.718, 19.484], [3.426, 1.019, 19.5], [8.198, 11.137, 19.528], [5.81, 6.077, 19.532], [2.226, 4.415, 19.52], [4.629, 9.438, 19.515], [1.04, 7.744, 19.591], [4.604, 3.558, 20.136], [1.049, 1.894, 20.126], [5.806, 11.972, 20.113], [3.436, 6.93, 20.183], [8.195, 5.239, 20.178], [2.233, 10.27, 20.135], [7.005, 8.596, 20.199]]}}], "notes_on_the_results": {"notes": ["in cell 2 the two interfaces together are rich in the semiconductor's anions, as the search could choose among a face's endings and add atoms; a real contact with fewer to draw on could have another barrier", "at electron barriers under 0.19 eV the Fermi level is inside r²SCAN's own conduction band, whose electrons may hold the barrier up", "in 2 of its 3 cells the two crystals have mixed, so the interface isn't abrupt: the barrier there is that of the mixed layer found, and not of the contact's own crystal and face, and the interface energy includes the heat of that reaction, as far as this thin cell and short search let it go", "the search could add or remove atoms at the chemical potentials given, as if from a reservoir, and the interface energy includes what that gained; had the two crystals been their only source, with pure elements left over or the alloy's proportions shifted, the same cells would give 1.16 J/m², or less if those elements reacted in turn"]}, "run_times": ["structure search with the learned potential PET-MAD, 4 runs (125 to 173 atoms): 388 to 1,102 s each on 16 vCPUs (AMD EPYC, Intel Xeon).", "r²SCAN relaxation in our DFT code, 3 runs (133 to 173 atoms): 179 to 238 s each on 16 vCPUs (AMD EPYC).", "r²SCAN single point in our DFT code (170 atoms): 466 s on 60 vCPUs (Intel Xeon).", "r²SCAN single point in our DFT code (133 atoms): 316 s on 16 vCPUs (AMD EPYC).", "r²SCAN single point in our DFT code (173 atoms): 137 s on 60 vCPUs (AMD EPYC)."]}